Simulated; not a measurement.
{"formula": "YNb2Fe9", "space_group": "R-3m", "property": "magnetic moments under pressure", "method": {"name": "r²SCAN, from cells of slightly less and more volume with the shape and atoms relaxed, at 0 K", "program": "dft", "known_error": "In our tests of r²SCAN on three strongly magnetic metals, the net moment's fall with pressure was within 12% of the measured one in two of them, but three times too small in YFe₂, and in 29 crystals whose d ln m/d ln V was 1 or more, another meta-GGA found no magnetic order in half, and typically differed by a factor of two in the rest."}, "notes": ["The remaining notes are on the crystal's structure and ground state.", "r²SCAN puts the magnetic metals Cr, Fe and Co too low in energy beside many of their compounds, so one that has been made can seem unstable, most of all where that element is among its competing phases.", "r²SCAN can give a metal moments that are too large, or that the real one lacks, and can choose the wrong order."], "values": {"log_moment_slope_with_log_volume": 1.06, "hydrostatic_bulk_modulus_GPa": 150}, "structure": {"cell": {"a": 4.954, "c": 23.734}, "sites": [["Y", "3a", 0, 0, 0], ["Nb", "6c", 0, 0, 0.1443], ["Fe", "3b", 0, 0, 0.5], ["Fe", "6c", 0, 0, 0.3332], ["Fe", "18h", 0.1655, 0.8345, 0.2477]], "relaxed_in": "r²SCAN", "starting_structure": "a calculated one from the Alexandria database"}, "ground_state": {"method": "r²SCAN", "program": "dft", "energy_above_hull_meV_per_atom": 7, "magnetic_order": "ferrimagnetic"}, "notes_on_the_results": {"notes": ["With 2% less and more volume (steps of 0.02 in ln V), and the shape and atoms relaxed, in the same magnetic order, the pressure changes by +3.15 and −2.83 GPa, which is a bulk modulus of 150 GPa. Each 1% of volume changes a by 0.34% and c by 0.32%.", "The integral of the spin density's size, which is 2.28 μB per atom, changes by −2.11% when squeezed and by +2.14% when stretched, so d ln m/d ln V is 1.06. The net moment changes by −0.206 and +0.218 μB per formula unit."]}, "run_times": {"this_property": ["r²SCAN relaxation in a fixed cell, 5 runs (12 atoms, 500 k-points, spin-polarised): from 15 s (1 step) to 37 s (2 steps) on 16 vCPUs, summing to 2.0 min."]}}